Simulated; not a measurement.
{"formula": "Cs4B2S5", "space_group": "Cm", "property": "refractive index and optical absorption", "method": {"name": "r²SCAN+rVV10 by independent particles, moved to HSE06's gap, without excitons, local fields, phonons or spin–orbit coupling", "program": "dft", "known_error": "In our tests on 54 crystals with direct gaps over 1.2 eV, it missed the refractive index measured below the gap by 3% on average, while Abbe numbers were about a quarter too high, and absorption near the edge was often only half the measured."}, "notes": ["Local fields, which are strong in a molecule or a molecular ion, would lower the index most along its bonds, and can halve the birefringence.", "The onsets share the error of HSE06's gap. In our tests on 150 semiconductors to which it gave 1 to 4 eV, HSE06 missed the measured gap by 0.3 eV on average, and was up to about 1 eV too narrow in ionic ones.", "Coordinates of k are in the reciprocal axes of the conventional cell.", "The remaining notes are on the crystal's structure and ground state.", "The gap in r²SCAN+rVV10 is typically 20 to 30% too narrow, by our tests."], "values": {"refractive_index_at_long_wavelengths": 1.86, "electronic_permittivity": 3.46, "refractive_index_at_589_nm": 1.92, "refractive_index_at_589_nm_by_polarisation": {"at 27° from a": 1.81, "at 33° from c": 1.93, "along b": 2.01}, "birefringence_at_long_wavelengths": 0.161, "birefringence_at_589_nm": 0.2, "abbe_number": 19, "onset_of_direct_absorption_at_1_per_μm_eV": 3.61, "onset_above_band_gap_eV": 0.86, "onset_of_direct_absorption_at_10_per_μm_eV": 4.21, "direct_absorption_at_589_nm_per_μm": 0, "efficiency_of_an_ideal_solar_cell_0.5_μm_thick_by_direct_absorption_percent": 1.7}, "structure": {"cell": {"a": 11.63, "b": 7.331, "c": 8.706, "beta": 96.03}, "sites": [["Cs", "2a", 0, 0, 0], ["Cs", "2a", 0.1883, 0, 0.5085], ["Cs", "2a", 0.4587, 0, 0.3027], ["Cs", "2a", 0.6527, 0, 0.8092], ["B", "2a", 0.7684, 0, 0.2327], ["B", "2a", 0.9041, 0, 0.5675], ["S", "2a", 0.9178, 0, 0.3501], ["S", "4b", 0.2097, 0.2823, 0.1734], ["S", "4b", 0.4072, 0.2809, 0.6603]], "relaxed_in": "r²SCAN+rVV10", "starting_structure": "a calculated one from the Alexandria database"}, "ground_state": {"method": "r²SCAN+rVV10", "program": "dft", "energy_above_hull_meV_per_atom": 59, "magnetic_order": "none"}, "notes_on_the_results": {"notes": ["Every transition is moved up by 0.75 eV, which makes the least direct gap 2.96 eV, as in HSE06. The band gap in HSE06 is 2.75 eV, and without phonons nothing is absorbed between the two.", "The transition across r²SCAN+rVV10's least direct gap, at the zone-boundary point k = (1, 0, −0.5), is forbidden or nearly so: its Kane energy 2|p|²/m is under 0.01 eV. The first transition at that point whose mean Kane energy is 1 eV or more lies 2.17 eV higher.", "Direct absorption that is under 1 per μm, but can still matter in a thick piece, begins at the least direct gap of 2.96 eV.", "Some polarisation reaches 1 per μm at 3.21 eV, and at 3.64 eV all of them do, a spread of 0.43 eV. The first polarisation lies along b and the last at 13° from a, 90° apart. In between, the strongest absorption falls back to 1.2 per μm, at 3.52 eV.", "Up to 10 eV, the mean ε₂, smoothed by 0.1 eV, has peaks of 3.0 at 5.0 eV, 3.4 at 6.9 eV and 3.5 at 8.6 eV.", "Sunlight (AM1.5G) offers 3.5 mA/cm² above the band gap of 2.75 eV, of which a film 500 nm thick on a mirror, with no reflection at its front, absorbs 0.8 by direct transitions. With only the radiative loss of a perfect absorber with that gap, a film's efficiency would be 1.7%."]}, "run_times": {"this_property": ["HSE06 single point with band energies (11 atoms, 36 k-points, bands at 4 k-points): 37 s on 16 vCPUs (Intel Xeon).", "r²SCAN+rVV10 single point with independent-particle optics (11 atoms, 48 k-points, 100 bands, k·p interpolation between the k-points): 68 s on 4 vCPUs (Intel Xeon).", "r²SCAN+rVV10 single point with independent-particle optics (11 atoms, 48 k-points, 1 k-point for the optics, 23 empty bands): 54 s on 4 vCPUs (Intel Xeon).", "Together these used 18 vCPU-minutes."]}}